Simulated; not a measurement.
{"formula": "V5Mo4Cr2", "space_group": "P-1", "property": "magnetic ground state among collinear orders", "method": {"name": "r²SCAN", "program": "dft", "known_error": "On metals of V to Ni other than oxides and halides in our tests, it told rightly whether a magnet has a net moment or is an antiferromagnet in 82 of 96, made strong magnets' net moments 14% too large on average, and gave moments to 13 of 22 that have no magnetic order. Its competing phases and elements may have used any of our builds. Put on one zero, their energies agreed within 0.13 meV per atom in nine of ten, but about one magnetic run in fifty ended in another state."}, "notes": ["The moments are spins alone, and a site's is that within a sphere whose radius is about 0.4 of its atom's shortest bond.", "A label such as V2 counts that element's sites, in the structure's order.", "r²SCAN puts the magnetic metals Cr, Fe and Co too low in energy beside many of their compounds, so one that has been made can seem unstable, most of all where that element is among its competing phases.", "Plain r²SCAN's moments in the antiferromagnetic metals that we tested were about right where the measured ones are large, but 1 to 2 μB too high where those are about 2 μB or less. Plain r²SCAN also gives moments, small or large, to many metals that have no magnetic order."], "caution": "Some of these results are doubtful; see the notes after them.", "values": {"magnetic_order": "antiferromagnetic", "kind_of_order_is_decided_in_this_method": true, "net_moment_μB_per_formula_unit": 0.0, "site_moments_μB": {"V2": [0.51, -0.51], "V3": [0.78, -0.78], "Mo1": [0.07, -0.07], "Mo2": [0.35, -0.35], "Cr": [1.9, -1.9]}, "list_of_orders": [{"order": "the ground state's order (spins opposed in all of the Cr–Cr pairs at 2.51 Å, all of the Cr–V2 pairs at 2.63 Å, none of the V2–V3 pairs at 4.32 Å and all at 4.34 Å)", "energy_meV_per_magnetic_atom": -40}, {"order": "spins opposed in all of the Cr–Cr pairs at 2.51 Å, all of the Cr–V2 pairs at 2.63 Å, none of the V2–V3 pairs at 4.32 Å and none at 4.34 Å (0.3 to 0.7 μB on V)", "energy_meV_per_magnetic_atom": -35}, {"order": "spins opposed in all of the Cr–Cr pairs at 2.51 Å, all of the Cr–V2 pairs at 2.63 Å, all of the V2–V3 pairs at 4.32 Å and all at 4.34 Å", "energy_meV_per_magnetic_atom": -28}, {"order": "no moments", "energy_meV_per_magnetic_atom": 0}]}, "structure": {"cell": {"a": 2.656, "b": 6.526, "c": 9.01, "alpha": 92.17, "beta": 95.43, "gamma": 97.62}, "sites": [["V", "1a", 0, 0, 0], ["V", "2i", 0.3637, 0.2658, 0.8155], ["V", "2i", 0.4527, 0.0844, 0.2749], ["Mo", "2i", 0.1789, 0.6412, 0.9095], ["Mo", "2i", 0.275, 0.4538, 0.364], ["Cr", "2i", 0.0913, 0.8259, 0.4551]], "relaxed_in": "r²SCAN", "starting_structure": "a calculated one from the Alexandria database"}, "ground_state": {"method": "r²SCAN", "program": "dft", "energy_above_hull_meV_per_atom": 83}, "notes_on_the_results": {"notes": ["By their coarse meshes of k-points, the list's energies can be several meV off.", "Spins are opposed in all of the Cr–Cr pairs at 2.51 Å and in all of the V2–V3 pairs at 2.52 Å.", "This is the lowest state found from 31 collinear starts. The list's distances and energies, per magnetic atom, are from rougher runs with fewer k-points, on one structure close to the final one. With the two compared states relaxed and with the full k-points, this state lies 24 meV per magnetic atom below the state without moments. The list leaves out further states, from −0.1 up. The atoms that count as magnetic here are 4/5 of the V and all of the Cr."]}}